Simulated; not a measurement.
{"formula": "Mg14ZnVO16", "space_group": "Pmmm", "property": "effective masses", "method": {"name": "r²SCAN+U without spin–orbit coupling or phonons, as the bare bands' conductivity masses, averaged over each edge's carriers at 300 K", "program": "The DFT code and BoltzTraP2 26.3.1"}, "notes": ["A carrier's mass is the harmonic mean over directions.", "The distance to the next band is the least at one k-point, among the states within 0.1 eV of the edge.", "The moments are held in their order, which a real crystal may have lost at 300 K. Another order, even of nearly the same energy, can halve or double a heavy mass.", "Values are capped at 50 mₑ. A heavier mass is only rough, and the interpolation's noise can make it far too light.", "The calculated cell is nearly 32 copies of a smaller one. That folds the bands, so the next band can be the same one, brought from another wavevector.", "These masses can depend strongly on the U, and with the same U two codes differed by a quarter in one of our tests. Real carriers in such a crystal may hop as small polarons, which are left out.", "The remaining notes are on the crystal's structure and ground state.", "In our tests on oxides, the gap in r²SCAN with a U missed measured ones by 0.5 eV on average, and was about as often too wide as too narrow.", "r²SCAN+U can choose the wrong magnetic order, or give one to a crystal that really has none."], "caution": "Some of these results are doubtful; see the notes after them.", "values": {"electron_mass_mₑ": 0.39, "electron_masses_by_direction_mₑ": {"along c": 0.36, "along a": 0.4, "along b": 0.41}, "electron_density_of_states_mass_mₑ": 0.38, "effective_density_of_conduction_states_at_300_K_per_cm3": 5.9e+18, "distance_to_the_next_conduction_band_of_its_spin_eV": 1.49, "hole_mass_mₑ": "over 50", "hole_masses_by_direction_mₑ": {"along a": 42, "along c": "over 50", "along b": "over 50"}, "hole_density_of_states_mass_mₑ": 28, "effective_density_of_valence_states_at_300_K_per_cm3": 3.8e+21, "distance_to_the_next_valence_band_of_its_spin_eV": 0.0}, "structure": {"cell": {"a": 4.219, "b": 8.438, "c": 8.438}, "sites": [["Mg", "1a", 0, 0, 0], ["Mg", "1c", 0, 0, 0.5], ["Mg", "2o", 0.5, 0.25, 0], ["Mg", "2p", 0.5, 0.2492, 0.5], ["Mg", "2s", 0.5, 0, 0.2499], ["Mg", "2t", 0.5, 0.5, 0.2489], ["Mg", "4u", 0, 0.2496, 0.2494], ["Zn", "1e", 0, 0.5, 0], ["V", "1g", 0, 0.5, 0.5], ["O", "1b", 0.5, 0, 0], ["O", "1d", 0.5, 0, 0.5], ["O", "1f", 0.5, 0.5, 0], ["O", "1h", 0.5, 0.5, 0.5], ["O", "2m", 0, 0.2461, 0], ["O", "2n", 0, 0.2451, 0.5], ["O", "2q", 0, 0, 0.2498], ["O", "2r", 0, 0.5, 0.2473], ["O", "4v", 0.5, 0.2507, 0.25]], "relaxed_in": "r²SCAN+U (U = 1 eV on V)", "starting_structure": "a calculated one from the Materials Project"}, "ground_state": {"method": "r²SCAN+U", "program": "dft", "energy_above_hull_meV_per_atom": 26, "magnetic_order": "antiferromagnetic"}, "notes_on_the_results": {"notes": ["Holes: 41.9 mₑ along a, 160 along c and 510 along b, with a harmonic mean of 94. Their density-of-states mass, with all bands and valleys, is 28.4 mₑ. At the edge's own wavevector, the next band of its spin lies 0.01 eV lower. Among the states within 0.1 eV of the edge, that vertical distance falls to zero."], "on_the_method": {"known_error": "We have no test on magnets or on bands as narrow as its holes', whose masses depend strongly on the functional and the U, and whose real carriers often hop as small polarons."}}, "run_times": {"this_property": ["r²SCAN+U single point with band energies, 7 runs (64 atoms, 90 k-points, spin-polarised): from 56 s (bands at 1 k-point) to 7.2 min (bands at 320 k-points) on 16 vCPUs (AMD EPYC), summing to 22 min.", "BoltzTraP2, band interpolation and Boltzmann transport (64 atoms, 8 bands, 176 irreducible k-points): 8 s on 4 vCPUs (AMD EPYC).", "Together these used 5.8 vCPU-hours."]}}